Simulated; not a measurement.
{"formula": "SnCl2", "space_group": "Pnma", "property": "relaxed structure and ground state", "method": {"name": "B3LYP", "program": "dft", "in_general": "The crystal is relaxed with density functional theory in a plane-wave PAW code, using B3LYP, a hybrid functional that was fitted to molecules, with a fifth of exact exchange, with spin. DFT starts from a learned potential's guess (PET-MAD or PET-OMat) where that lies near the starting structure, and from the starting structure too where the guess goes far. A few collinear magnetic orders are tried wherever a moment survives, and the relaxation keeps the starting symmetry unless such an order lowers it. All this is at 0 K, for perfectly ordered crystals, without zero-point energy, spin–orbit coupling, a Hubbard U or long-range dispersion forces. Here r²SCAN relaxes each crystal first and searches its magnetic orders. B3LYP then relaxes it again on a coarser k-mesh, and its energy is corrected to the usual mesh by the change that r²SCAN shows between the two. In HSE06, where we tested it, that leaves an error of about 2 meV per atom in an insulator, and up to 20 in a metal. Where both functionals give a crystal no moments and a gap of over 0.15 eV, and r²SCAN shows that the coarser mesh displaces its structure, that is corrected in the same way."}, "caution": "Some of these results are doubtful; see the notes after them.", "structure": {"cell": {"a": 8.424, "b": 4.329, "c": 11.634}, "sites": [["Sn", "4c", 0.2256, 0.25, 0.0259], ["Cl", "4c", 0.0033, 0.25, 0.8732], ["Cl", "4c", 0.1478, 0.25, 0.4109]], "relaxed_in": "B3LYP", "starting_structure": "a measured one from the Crystallography Open Database", "before_relaxation": {"space_group": "Pnma", "cell": {"a": 7.793, "b": 4.43, "c": 9.207}, "sites": [["Sn", "4c", 0.231, 0.25, 0.074], ["Cl", "4c", 0.022, 0.25, 0.845], ["Cl", "4c", 0.144, 0.25, 0.425]]}}, "values": {"volume_Å3_per_atom": 35.36, "density_g_per_cm3": 2.97, "formation_energy_eV_per_atom": -1.08, "band_gap_eV": 4.36, "least_direct_gap_eV": 4.39, "magnetic_order": "none"}, "measured": ["Measured at an unlisted temperature: a = 7.793 Å, b = 4.430 Å and c = 9.207 Å (Acta Crystallographica 14, 1002, 1961; COD 2310517). The relaxed volume is 33.5% larger. In the measured cell, the relaxed fractional coordinates put every atom within 0.45 Å of its measured place."], "notes_on_the_results": {"notes": ["Relaxed SnCl₂: space group Pnma, 12 atoms in the primitive cell, 35.36 Å³ per atom, 2.97 g/cm³", "Neighbours: Sn has 5 Cl (1 at 2.58, 2 at 2.76 and 2 at 3.13 Å) [1 more Cl at 3.63 Å]. Cl1 has 3 Sn (1 at 2.58 and 2 at 3.13 Å). Cl2 has 2 Sn at 2.76 Å (103° apart).", "The strongest bonds, judged by their lengths, form chains, and the shortest contact between those is Sn–Cl at 3.13 Å.", "Formation energy: −1.080 eV per atom, from grey Sn (space group Fd-3m) and Cl₂ molecules.", "Magnetism: no moments.", "r²SCAN had relaxed the crystal to 27.87 Å³ per atom.", "Band gap (B3LYP): 4.36 eV, indirect, from a point near k = (0.04, 0.23, 0.06) to Γ. The least direct gap is 4.39 eV, at Γ. On this structure r²SCAN's gap is 3.40 eV, and its least direct gap is 3.44 eV. Here k is in the reciprocal axes of the conventional cell."], "on_the_method": {"caveats": ["Its layers, chains or molecules are all but unbound in this functional, so its volume probably depends on where the relaxation stopped."]}}, "run_times": {"this_calculation": ["r²SCAN single point, 3 runs (12 atoms): from 5 s (8 k-points) to 17 s (36 k-points, spin-polarised) on 4 vCPUs (AMD EPYC), summing to 36 s.", "r²SCAN relaxation (12 atoms, 36 k-points, 9 steps): 71 s on 4 vCPUs (Intel Xeon).", "r²SCAN relaxation (12 atoms, 120 k-points, 2 steps): 22 s on 16 vCPUs (Intel Xeon).", "B3LYP relaxation, 2 runs (12 atoms, 8 k-points): 42 s (2 steps) and 5.8 min (14 steps) on 16 vCPUs.", "r²SCAN single point with band energies (12 atoms, 30 k-points, bands at 55 k-points): 12 s on 16 vCPUs (Intel Xeon).", "r²SCAN single point with band energies (12 atoms, 30 k-points, bands at 10 k-points): 12 s on 4 vCPUs (AMD EPYC).", "B3LYP single point with band energies (12 atoms, 20 k-points, bands at 1 k-point): 91 s on 16 vCPUs (Intel Xeon).", "Together these used 2.4 vCPU-hours."]}}